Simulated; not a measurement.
{"material": "amorphous SiO₂/largely crystalline HfO₂ with an oxide layer of 75% Sr and 25% Mo", "family": "dipole layers between amorphous silica and largely crystalline hafnia", "design": {"dopant": "Sr", "codopant": "Mo", "share": 25}, "added_cations_1e14_per_cm2": {"Mo": 1.81, "Sr": 5.44}, "method": "Learned potentials made this structure. NEP89 quenched the two films, and PET-MAD relaxed them, and then, with every mass set to 25 u, melted the middle of the stack at 5000 K, held it at 3200 K for 4.5 ps, cooled it to 1400 K in 9 ps and then to 100 K, and relaxed it. r²SCAN at 500 eV (PAW, Γ point, dipole correction) then relaxed it for up to 12 steps, towards 0.12 eV/Å. Atoms tagged 0 stayed where the potentials put them, and those tagged 2 moved as one body. The undoped stacks' and crystalline oxides' values were calculated beforehand in the DFT code, with the same PAW files. A threshold shift is the vacuum step of a blank, which is the same stack with a layer of HfO₂, less this stack's.", "check_against_measurements": "This method missed its check: for six elements, differences between mean shifts were 0.32 V off, where 0.25 was allowed and predicting no change gives 0.44. That supports a large change's direction, and not its size. The other quantities are unchecked. No measured shift was compared for Mo. Measured with Sr alone, in other stacks: the most negative of five caps of unknown dose (Kirsch et al., Applied Physics Letters, 2008), whose shifts were 0.25 to 0.6 V in size (Sivasubramani et al., VLSI Symposium 2007).", "limits": "There is no silicon channel, gate metal or fixed charge, and the layer was put at the interface by hand. The potentials have no explicit long-range electrostatics. PET-MAD's energies favour large dipoles more than r²SCAN's do, so it probably exaggerates differences between layers. The slab's free faces can set its gap. The melt's height is fixed by an assumed volume for each oxide, which the added thickness mostly repeats.", "note": "This is one small glass. Its step scatters from glass to glass by 0.6 to 1.2 V, depending on the layer, so only the mean of many is a prediction. A state's shares are as the DFT code divides it among the atoms, and another division would give other shares.", "zero_of_the_shifts": "The blank only adds HfO₂ to HfO₂, which should shift nothing, yet its vacuum step lies 0.26 ± 0.05 V from that of the stack with no layer, for an unknown cause. So the zero of these shifts is unsure by about that much, and those from the blank were mostly more negative than the measured ones.", "threshold_shift_of_all_cells_V": {"mean": -0.851, "standard_error": 0.081, "cells": 127, "mean_from_the_stack_with_no_layer": -0.588}, "r2SCAN": {"vacuum_step_hafnia_less_silica_eV": -1.202, "slab_gap_eV": 1.944, "highest_filled_state_shares": {"O": 0.94, "Si": 0.03, "Hf": 0.0, "Sr": 0.02, "Mo": 0.0}, "lowest_empty_state_shares": {"O": 0.39, "Si": 0.0, "Hf": 0.03, "Sr": 0.01, "Mo": 0.57}, "threshold_shift_V": 0.204, "largest_force_left_eV_per_angstrom": 0.544, "dopants": {"Mo": {"effective_coordination_number": 4.34, "oxygen_bond_angstrom": 1.816, "share_of_its_oxygens_on_Si": 0.0, "share_of_its_oxygens_on_Hf": 0.67}, "Sr": {"effective_coordination_number": 5.62, "oxygen_bond_angstrom": 2.551, "share_of_its_oxygens_on_Si": 0.41, "share_of_its_oxygens_on_Hf": 0.52}}, "Si_O_Si_bridges": 45, "oxygens_on_one_Si": 6, "O_O_bonds": 0}, "structure_from_the_learned_potentials": {"cell_angstrom": [10.5, 10.5, 30.0], "elements": "O O Si Si Si Si O Si O O O Si O O O O O O O O Si Si Si Si O O O O O O O Si O O O O O O Si O Si O O O Si Si Si Si O O Si Si Si O O O Si O O O O O O Si Si Si O O O O O O Hf O O O Hf O Hf O O Hf Hf O Hf O O O O Hf O Hf Hf O O O O O O O O O O O O O O O O Hf O O Hf Hf O Hf O O O O Hf Hf Hf O Hf Hf Hf Hf O O O O O O Hf O O O O Hf Hf O O Hf O Sr O O O Mo O O O Sr Sr O O O Mo Sr O Sr Sr O", "tags": "01000011111001110101001001000010001001101101101111101111101100010011000011211122222122212221112211222121211111121222211212121221121122211211212111111111111111111111", "positions_angstrom": [[1.488, 1.186, 7.169], [3.752, 1.592, 10.004], [5.208, 3.607, 6.513], [2.001, 6.512, 8.734], [0.108, 1.765, 7.863], [2.524, 10.424, 6.943], [1.786, 2.029, 11.616], [9.53, 0.698, 13.723], [3.969, 3.51, 11.973], [4.056, 0.991, 12.546], [8.855, 2.047, 14.23], [10.142, 4.735, 8.163], [2.964, 9.984, 8.462], [10.13, 8.47, 9.859], [4.536, 9.711, 10.637], [7.93, 9.15, 11.158], [0.076, 7.246, 5.37], [0.233, 0.186, 14.754], [6.92, 10.474, 6.382], [6.038, 9.796, 12.856], [5.449, 0.636, 6.715], [6.545, 5.991, 6.655], [4.274, 5.099, 11.804], [3.738, 6.014, 6.378], [5.057, 3.62, 8.129], [6.85, 4.312, 10.211], [7.717, 6.801, 5.899], [5.443, 2.107, 6.036], [2.614, 6.814, 5.545], [1.752, 9.341, 6.011], [2.139, 7.45, 10.03], [5.653, 4.68, 9.193], [9.348, 0.839, 7.354], [1.266, 7.563, 7.738], [8.075, 6.91, 9.877], [9.539, 5.99, 7.343], [3.376, 6.123, 7.963], [3.663, 8.97, 13.248], [8.132, 5.339, 10.346], [9.103, 8.836, 6.484], [4.493, 9.938, 12.291], [0.218, 1.529, 9.503], [10.342, 3.314, 7.383], [8.541, 9.859, 13.625], [7.138, 5.893, 13.138], [9.23, 7.217, 6.299], [3.404, 2.071, 11.526], [7.482, 9.094, 12.689], [4.52, 5.283, 10.195], [9.213, 4.533, 9.471], [0.695, 1.0, 10.996], [4.172, 0.146, 9.341], [1.395, 6.077, 12.519], [8.233, 5.424, 11.987], [0.602, 4.99, 11.716], [0.911, 7.708, 12.149], [1.019, 8.436, 10.706], [7.96, 9.428, 8.579], [1.403, 10.01, 10.89], [7.219, 7.562, 13.259], [6.523, 4.466, 6.087], [3.907, 4.44, 5.95], [3.986, 0.092, 6.196], [8.509, 8.48, 9.814], [1.427, 7.761, 6.121], [8.323, 10.082, 7.152], [5.604, 5.566, 12.663], [3.051, 5.998, 12.323], [5.176, 6.732, 6.188], [1.083, 5.178, 8.774], [6.45, 5.825, 8.305], [5.37, 0.556, 8.335], [7.479, 4.836, 20.138], [3.415, 7.054, 16.144], [7.474, 4.188, 22.808], [1.702, 1.665, 17.113], [7.325, 1.313, 20.082], [3.933, 9.604, 18.198], [7.475, 7.969, 24.187], [0.479, 6.723, 22.606], [3.974, 4.194, 22.818], [5.725, 5.305, 23.091], [3.973, 7.972, 24.193], [6.328, 2.982, 20.392], [5.725, 0.061, 23.1], [0.474, 4.193, 22.817], [9.224, 1.423, 24.58], [6.818, 8.281, 16.961], [2.223, 1.428, 24.587], [3.974, 2.724, 24.211], [5.725, 1.425, 24.578], [0.663, 1.777, 20.442], [7.245, 8.506, 20.721], [10.053, 4.616, 16.444], [2.225, 9.12, 24.624], [2.224, 3.873, 24.631], [4.39, 6.714, 18.448], [7.408, 9.692, 19.121], [9.221, 3.869, 24.629], [0.477, 9.447, 22.808], [3.967, 1.475, 22.624], [5.915, 0.052, 21.01], [2.223, 6.678, 24.571], [0.376, 0.097, 19.078], [7.473, 1.471, 22.622], [9.144, 9.621, 21.082], [2.154, 2.898, 20.965], [5.557, 5.323, 20.992], [5.215, 8.225, 20.647], [3.724, 5.133, 17.23], [3.831, 4.22, 19.068], [3.962, 6.723, 22.607], [0.324, 0.265, 16.839], [0.476, 7.97, 24.192], [5.726, 9.116, 24.619], [2.224, 0.066, 23.105], [7.474, 9.443, 22.801], [2.033, 0.067, 21.004], [9.172, 1.976, 20.403], [3.973, 9.448, 22.808], [3.974, 9.93, 20.146], [0.474, 2.724, 24.212], [4.112, 3.072, 20.6], [9.226, 6.673, 24.559], [0.677, 5.651, 19.946], [9.224, 5.304, 23.091], [2.224, 5.31, 23.096], [4.065, 6.551, 20.376], [4.081, 1.391, 19.602], [5.728, 3.87, 24.63], [2.156, 4.011, 16.499], [10.362, 7.45, 19.569], [5.723, 6.676, 24.558], [0.476, 1.475, 22.625], [7.474, 2.722, 24.208], [2.561, 8.237, 20.017], [7.822, 4.601, 18.291], [9.223, 9.114, 24.617], [6.845, 1.328, 18.073], [0.488, 9.106, 20.426], [9.226, 0.06, 23.1], [2.324, 5.602, 21.01], [7.473, 6.717, 22.604], [2.731, 7.954, 17.807], [7.552, 6.866, 19.751], [7.479, 3.305, 16.201], [1.288, 8.994, 16.85], [7.608, 5.252, 14.513], [1.026, 6.093, 14.087], [7.128, 10.035, 17.22], [1.74, 6.129, 18.282], [8.806, 10.125, 16.689], [9.795, 2.131, 16.978], [4.216, 1.656, 17.177], [9.885, 4.239, 13.607], [5.049, 3.95, 16.512], [5.952, 0.07, 15.991], [10.048, 0.904, 12.143], [0.592, 3.417, 17.214], [5.254, 8.172, 14.949], [9.353, 5.089, 20.9], [8.647, 6.704, 17.522], [1.594, 8.406, 14.428], [0.54, 3.663, 19.032]]}, "structure_after_r2SCAN": {"cell_angstrom": [10.5, 10.5, 30.0], "elements": "O O Si Si Si Si O Si O O O Si O O O O O O O O Si Si Si Si O O O O O O O Si O O O O O O Si O Si O O O Si Si Si Si O O Si Si Si O O O Si O O O O O O Si Si Si O O O O O O Hf O O O Hf O Hf O O Hf Hf O Hf O O O O Hf O Hf Hf O O O O O O O O O O O O O O O O Hf O O Hf Hf O Hf O O O O Hf Hf Hf O Hf Hf Hf Hf O O O O O O Hf O O O O Hf Hf O O Hf O Sr O O O Mo O O O Sr Sr O O O Mo Sr O Sr Sr O", "tags": "01000011111001110101001001000010001001101101101111101111101100010011000011211122222122212221112211222121211111121222211212121221121122211211212111111111111111111111", "positions_angstrom": [[1.488, 1.186, 7.169], [3.74, 1.595, 9.99], [5.208, 3.607, 6.513], [2.001, 6.512, 8.734], [0.108, 1.765, 7.863], [2.524, 10.424, 6.943], [1.781, 2.001, 11.623], [9.442, 0.701, 13.593], [3.96, 3.508, 11.968], [4.076, 0.99, 12.506], [8.653, 2.022, 13.99], [10.142, 4.735, 8.163], [2.964, 9.984, 8.462], [10.124, 8.495, 9.787], [4.537, 9.698, 10.609], [7.88, 9.131, 11.112], [0.076, 7.246, 5.37], [0.164, 0.273, 14.628], [6.92, 10.474, 6.382], [5.973, 9.698, 12.827], [5.449, 0.636, 6.715], [6.545, 5.991, 6.655], [4.233, 5.098, 11.786], [3.738, 6.014, 6.378], [5.057, 3.62, 8.129], [6.843, 4.299, 10.203], [7.717, 6.801, 5.899], [5.443, 2.107, 6.036], [2.614, 6.814, 5.545], [1.752, 9.341, 6.011], [2.17, 7.475, 10.003], [5.653, 4.68, 9.193], [9.348, 0.839, 7.354], [1.266, 7.563, 7.738], [8.097, 6.893, 9.87], [9.539, 5.99, 7.343], [3.376, 6.123, 7.963], [3.53, 8.976, 13.122], [8.129, 5.321, 10.326], [9.103, 8.836, 6.484], [4.456, 9.929, 12.248], [0.236, 1.536, 9.487], [10.342, 3.314, 7.383], [8.528, 9.817, 13.532], [7.119, 5.876, 13.091], [9.23, 7.217, 6.299], [3.395, 2.07, 11.51], [7.437, 9.056, 12.642], [4.51, 5.282, 10.188], [9.205, 4.512, 9.458], [0.696, 0.99, 10.962], [4.172, 0.146, 9.341], [1.339, 6.038, 12.462], [8.22, 5.378, 11.97], [0.628, 4.899, 11.661], [0.807, 7.63, 12.022], [1.006, 8.434, 10.636], [7.96, 9.428, 8.579], [1.4, 9.995, 10.877], [7.237, 7.522, 13.198], [6.523, 4.466, 6.087], [3.907, 4.44, 5.95], [3.986, 0.092, 6.196], [8.503, 8.472, 9.792], [1.427, 7.761, 6.121], [8.323, 10.082, 7.152], [5.557, 5.614, 12.638], [3.011, 5.994, 12.321], [5.176, 6.732, 6.188], [1.083, 5.178, 8.774], [6.45, 5.825, 8.305], [5.37, 0.556, 8.335], [7.092, 4.591, 19.724], [3.081, 6.82, 15.817], [7.114, 3.893, 22.399], [1.251, 1.456, 17.733], [7.004, 1.057, 19.725], [3.568, 9.247, 17.865], [7.114, 7.674, 23.778], [0.119, 6.427, 22.197], [3.614, 3.899, 22.409], [5.365, 5.01, 22.682], [3.612, 7.677, 23.784], [6.02, 2.727, 19.991], [5.364, -0.235, 22.691], [0.114, 3.898, 22.408], [8.864, 1.128, 24.171], [6.583, 8.128, 16.51], [1.863, 1.133, 24.178], [3.614, 2.429, 23.802], [5.364, 1.13, 24.168], [0.415, 1.48, 19.823], [6.909, 8.256, 20.306], [9.781, 4.606, 16.179], [1.864, 8.825, 24.215], [1.864, 3.577, 24.222], [3.958, 6.265, 18.113], [7.055, 9.454, 18.708], [8.86, 3.573, 24.22], [0.117, 9.152, 22.398], [3.606, 1.18, 22.215], [5.611, -0.254, 20.623], [1.862, 6.383, 24.162], [-0.194, -0.406, 18.752], [7.112, 1.175, 22.213], [8.756, 9.223, 20.728], [1.842, 2.569, 20.564], [5.101, 4.968, 20.552], [4.866, 7.972, 20.286], [3.313, 4.816, 16.757], [3.443, 3.581, 18.391], [3.602, 6.428, 22.198], [0.031, 0.111, 16.746], [0.116, 7.675, 23.783], [5.366, 8.821, 24.21], [1.864, -0.229, 22.696], [7.114, 9.148, 22.392], [1.682, -0.257, 20.556], [8.893, 1.599, 19.964], [3.612, 9.152, 22.399], [3.638, 9.66, 19.787], [0.114, 2.428, 23.803], [3.762, 2.842, 20.159], [8.865, 6.378, 24.15], [0.301, 5.371, 19.621], [8.864, 5.009, 22.682], [1.864, 5.015, 22.687], [3.702, 6.37, 20.048], [3.862, 1.074, 19.302], [5.367, 3.575, 24.221], [1.773, 3.491, 15.996], [10.025, 7.148, 19.147], [5.362, 6.381, 24.149], [0.116, 1.18, 22.216], [7.114, 2.426, 23.799], [2.189, 7.882, 19.657], [7.479, 4.317, 17.899], [8.863, 8.818, 24.208], [6.586, 1.152, 17.709], [0.11, 8.745, 20.122], [8.866, -0.235, 22.692], [2.025, 5.238, 20.584], [7.112, 6.422, 22.195], [2.329, 7.624, 17.466], [7.114, 6.606, 19.32], [7.101, 3.047, 15.826], [1.006, 8.854, 16.552], [7.499, 5.228, 14.486], [0.895, 6.106, 14.001], [6.844, 9.888, 16.831], [1.331, 5.694, 17.842], [8.55, 10.066, 16.347], [9.594, 2.062, 16.507], [3.816, 1.508, 16.955], [9.876, 4.156, 13.542], [4.684, 3.779, 15.941], [5.618, -0.068, 15.675], [9.999, 0.886, 12.036], [0.239, 3.368, 16.957], [4.978, 7.808, 14.669], [8.951, 4.86, 20.526], [8.266, 6.452, 17.068], [1.383, 8.514, 14.186], [0.047, 3.494, 18.794]]}, "run_times": ["melt and quench of 2 cells with the learned potential PET-MAD, 64 runs (164 atoms): 2,013 to 4,847 s each on 4 vCPUs (AMD EPYC, Intel Xeon).", "r²SCAN relaxation, 128 runs (164 atoms): 104 to 1,006 s each on 16 vCPUs (AMD EPYC, Intel Xeon).", "HSE06 single point, 4 runs (164 atoms): 482 to 941 s each on 16 vCPUs (AMD EPYC, Intel Xeon)."]}